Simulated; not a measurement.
{"series": "A molecule parts over two of the surface's atoms (the proton's relay: none; the surface: bare monoclinic HfO₂(001); the atoms to which its halves are drawn: Hf and O)", "what_changes": "the etchant", "about": "These values are gathered from the members' own records, and the series may have further members that aren't given here. A pair of members is compared in the methods that have both. The methods disagree on it if two put it in opposite orders, each by more than any stated margin, and it's otherwise too close to tell if one is within that margin. Signs are counted likewise. A percentage is null where the mean size is within the margin. Agreement between methods doesn't show that they're right.", "quantities": [{"quantity": "the largest rise on the whole way from the reactants to the products, any desorption included, in eV", "methods_and_checks": ["Plane-wave PAW DFT on slabs in the DFT code, with no zero-point terms. A learned potential proposed the structures, r²SCAN+rVV10 converged them, and any other method is a single point on those. This sort of step hasn't been checked against measurements. Where 17 saddles from the same search were set against experiments, mostly for small molecules on silicon and metals, r²SCAN+rVV10's energy from the gas was off by 0.38 eV on average (70% of their mean size), and too low in 16. RPBE has no dispersion term, so can put a state that dispersion binds, as it does a large adsorbed molecule, far too high. The methods' agreement is therefore also counted without it."], "members": [{"member": "HBr", "note": "No saddle was found.", "r²SCAN+rVV10": 0.0}, {"member": "HCl", "note": "No saddle was found.", "r²SCAN+rVV10": 0.0}, {"member": "HF", "note": "No saddle was found.", "r²SCAN+rVV10": 0.0}]}, {"quantity": "the reaction energy, in eV", "methods_and_checks": ["Plane-wave PAW DFT on slabs in the DFT code, with no zero-point terms. A learned potential proposed the structures, r²SCAN+rVV10 converged them, and any other method is a single point on those. This sort of step hasn't been checked against measurements. Where 17 saddles from the same search were set against experiments, mostly for small molecules on silicon and metals, r²SCAN+rVV10's energy from the gas was off by 0.38 eV on average (70% of their mean size), and too low in 16. RPBE has no dispersion term, so can put a state that dispersion binds, as it does a large adsorbed molecule, far too high. The methods' agreement is therefore also counted without it."], "members": [{"member": "HBr", "note": "Its path ends as Br (on 2 Hf) + H (on 1 O). It's to the lowest product found, which is at another bond or site than the path. The path's own is -1.66 eV in r²SCAN+rVV10. The lowest product also has Hf87–O92 formed, and Hf85–O92 parted, which its energy includes.", "r²SCAN+rVV10": -3.11, "HSE06-D3(BJ)": -3.25, "rev-vdW-DF2": -2.67, "RPBE": -2.01, "ωB97M-V": -3.13}, {"member": "HCl", "note": "Its path ends as Cl (on 2 Hf) + H (on 1 O). It's to the lowest product found, which is at another bond or site than the path. The path's own is -2.33 eV in r²SCAN+rVV10. The lowest product also has Hf87–O92 formed, and Hf85–O92 parted, which its energy includes.", "r²SCAN+rVV10": -3.07, "HSE06-D3(BJ)": -3.17, "rev-vdW-DF2": -2.66, "RPBE": -2.05, "ωB97M-V": -3.09}, {"member": "HF", "note": "Its path ends as F (on 2 Hf) + H (on 1 O). It's to the lowest product found, which is at another bond or site than the path. The path's own is -1.87 eV in r²SCAN+rVV10. The lowest product also has Hf87–O92 formed, and Hf85–O92 parted, which its energy includes.", "r²SCAN+rVV10": -3.18, "HSE06-D3(BJ)": -3.14, "rev-vdW-DF2": -2.82, "RPBE": -2.38, "ωB97M-V": -3.16}], "agreement": {"margin": 0.03, "all methods but RPBE": {"on_each_member's_sign": {"agree": 3, "disagree": 0}, "on_each_pair's_order": {"agree": 0, "disagree": 1, "too_close_to_tell": 2}}, "all methods": {"on_each_member's_sign": {"agree": 3, "disagree": 0}, "on_each_pair's_order": {"agree": 0, "disagree": 2, "too_close_to_tell": 1}}, "HSE06-D3(BJ) against r²SCAN+rVV10": {"on_each_member's_sign": {"agree": 3, "disagree": 0}, "on_each_pair's_order": {"agree": 1, "disagree": 1, "too_close_to_tell": 1}, "mean_difference": -0.0667, "mean_absolute_difference_as_percent_of_the_mean_size": 3.0, "mean_absolute_difference_in_changes_between_members_as_percent_of_their_mean_size": 163.6}, "rev-vdW-DF2 against r²SCAN+rVV10": {"on_each_member's_sign": {"agree": 3, "disagree": 0}, "on_each_pair's_order": {"agree": 2, "disagree": 0, "too_close_to_tell": 1}, "mean_difference": 0.403, "mean_absolute_difference_as_percent_of_the_mean_size": 12.9, "mean_absolute_difference_in_changes_between_members_as_percent_of_their_mean_size": 72.7}, "ωB97M-V against r²SCAN+rVV10": {"on_each_member's_sign": {"agree": 3, "disagree": 0}, "on_each_pair's_order": {"agree": 2, "disagree": 0, "too_close_to_tell": 1}, "mean_difference": -0.00667, "mean_absolute_difference_as_percent_of_the_mean_size": 0.6, "mean_absolute_difference_in_changes_between_members_as_percent_of_their_mean_size": 36.4}, "RPBE against r²SCAN+rVV10": {"on_each_member's_sign": {"agree": 3, "disagree": 0}, "on_each_pair's_order": {"agree": 2, "disagree": 1}, "mean_difference": 0.973, "mean_absolute_difference_as_percent_of_the_mean_size": 31.2, "mean_absolute_difference_in_changes_between_members_as_percent_of_their_mean_size": 272.7}}}]}